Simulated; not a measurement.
{"formula": "Cu3TaTe4", "space_group": "P-43m", "property": "lattice thermal conductivity", "of": {"temperature_K": 600}, "method": {"name": "the phonons' Boltzmann equation with three-phonon, four-phonon and isotope scattering, and wave-like tunnelling between branches, on forces from r²SCAN+rVV10", "program": "The DFT code, phono3py 4.13 and FourPhonon 1.3, with our own scripts for the force constants", "known_error": "In our test of r²SCAN near 300 K on 44 crystals that are bonded in three dimensions, it lay typically 13% above single crystals' measured values and 50% above polycrystals', and one in ten was off by a factor of 2."}, "notes": ["The crystal is taken as perfectly ordered, and any mixing of its elements on one kind of site, as in a solid solution, would usually lower the conductivity, and greatly if their masses differ widely.", "The conductivity is a mean over directions, for the perfect lattice as it is at 0 K, whether or not that survives to this temperature.", "The force constants were fitted to the forces in 78 randomly displaced supercells, with Born charges found by perturbation theory with r²SCAN.", "The strongest bonds set the cubic forces' share, which says little of a loosely held atom.", "The carriers' medians are weighted by the heat that each mode carries, and that of the free path needn't be the product of the other two. These medians follow whichever modes still carry the heat, so more scattering can raise them.", "Branches are counted from the lowest at each wavevector.", "The phonons' mesh has 1,331 wavevectors, and a listed mode's share of the heat is that of all its equivalent wavevectors together. The modes nearest Γ also stand for the longer waves that the mesh misses, so their shares, and those of the lowest frequencies, depend on the mesh.", "Tunnelling between branches is in the conductivity, and is left out of the shares of the heat and of the medians.", "The grains' walls are taken to scatter every phonon.", "Wavevectors q are in the reciprocal axes of the conventional cell.", "The values leave out spin–orbit coupling.", "The remaining notes are on the crystal's structure and ground state.", "r²SCAN+rVV10 puts Cu's and Ag's filled d levels too high, so such a compound's gap is typically 0.6 to 1.1 eV too narrow, and can close."], "structure": {"cell": {"a": 5.903}, "sites": [["Cu", "3c", 0, 0.5, 0.5], ["Ta", "1b", 0.5, 0.5, 0.5], ["Te", "4e", 0.2409, 0.2409, 0.2409]], "relaxed_in": "r²SCAN+rVV10", "starting_structure": "a calculated one from the Materials Project"}, "values": {"conductivity_W_per_m_K": 2.3, "isotopically_pure_conductivity_W_per_m_K": 2.3, "conductivity_in_100_nm_grains_W_per_m_K": 1.5, "frequency_below_which_heat_is_carried_in_100_nm_grains_cm-1": {"50%": 38, "90%": 77}, "percent_of_heat_by_the_lowest_three_branches_in_100_nm_grains": 84, "lattice_thermal_diffusivity_mm2_per_s": 1.5, "isochoric_heat_capacity_MJ_per_m3_K": 1.59, "heat_carriers": {"median_free_path_nm": 41, "median_speed_km_per_s": 1.6, "median_lifetime_ps": 22, "percent_of_heat_capacity_that_carries_half_the_heat": 1.0}, "frequency_below_which_heat_is_carried_cm-1": {"50%": 33, "90%": 59}, "percent_of_heat_by_frequency_cm-1": {"0 to 10": 9, "10 to 20": 16, "20 to 30": 22, "30 to 40": 21, "40 to 50": 18, "50 to 60": 6, "60 to 70": 2, "70 to 80": 1, "80 to 90": 2, "over 90": 4}, "percent_of_heat_by_branch": {"1": 27, "2": 33, "3": 29, "4": 2, "5": 1, "6": 1, "7 to 24": 7}, "modes_that_carry_the_most_heat": [{"branch": 3, "at": "q = (1/11, 0, 0)", "equivalent_wavevectors": 6, "frequency_cm-1": 16, "speed_km_per_s": 3.0, "lifetime_ps": 73, "percent_of_heat": 5.0}, {"branch": 3, "at": "q = (1/11, 1/11, 0)", "equivalent_wavevectors": 12, "frequency_cm-1": 22, "speed_km_per_s": 2.9, "lifetime_ps": 42, "percent_of_heat": 4.6}, {"branch": 1, "at": "q = (1/11, 0, 0)", "equivalent_wavevectors": 6, "frequency_cm-1": 10, "speed_km_per_s": 1.8, "lifetime_ps": 180, "percent_of_heat": 4.4}, {"branch": 2, "at": "q = (1/11, 0, 0)", "equivalent_wavevectors": 6, "frequency_cm-1": 10, "speed_km_per_s": 1.8, "lifetime_ps": 180, "percent_of_heat": 4.4}, {"branch": 2, "at": "q = (1/11, 1/11, 0)", "equivalent_wavevectors": 12, "frequency_cm-1": 14, "speed_km_per_s": 1.9, "lifetime_ps": 83, "percent_of_heat": 3.8}, {"branch": 1, "at": "q = (1/11, 1/11, 0)", "equivalent_wavevectors": 12, "frequency_cm-1": 13, "speed_km_per_s": 1.8, "lifetime_ps": 86, "percent_of_heat": 3.4}, {"branch": 3, "at": "q = (2/11, 1/11, 1/11)", "equivalent_wavevectors": 24, "frequency_cm-1": 37, "speed_km_per_s": 2.6, "lifetime_ps": 25, "percent_of_heat": 3.2}, {"branch": 3, "at": "q = (2/11, 1/11, 0)", "equivalent_wavevectors": 24, "frequency_cm-1": 34, "speed_km_per_s": 2.6, "lifetime_ps": 22, "percent_of_heat": 3.1}], "heat_capacity_weighted_anharmonic_linewidth_percent_of_frequency": 3.0, "that_linewidth_without_four_phonon_scattering_percent": 1.2, "cubic_forces_at_classical_thermal_displacements_percent_of_harmonic": 26, "four_phonon_percent_of_heat_carrying_phonons_scattering": 15, "tunnelling_percent_of_conductivity": 3}, "ground_state": {"method": "r²SCAN+rVV10", "program": "dft", "energy_above_hull_meV_per_atom": 0, "magnetic_order": "none"}, "notes_on_the_results": {"notes": ["The conductivity would be 19% higher without four-phonon scattering, and 1% lower in the relaxation-time approximation.", "Our own correction for the longest sound waves, which phono3py's mesh samples poorly, gives 11% of the conductivity.", "Tunnelling isn't calculated again for the mean values without four-phonon scattering, with one isotope of each element and in grains, but is held at 0.07 W/(m K).", "By the fitted force constants, the lowest optical mode at Γ is 64 cm⁻¹, with 63% of its kinetic energy on Te and 37% on Cu; and the lowest mode of the waves that double the cell, at X, is 37 cm⁻¹, moving the atoms mostly across the wavevector, with 57% of its kinetic energy on Te, 22% on Cu and 21% on Ta. Under 40 cm⁻¹ the fit can be off by tens of cm⁻¹, and can hide a weak instability.", "A separate calculation of its harmonic spectrum, by frozen waves, found no imaginary mode at its own wavevectors."]}, "run_times": {"this_property": ["Drawing of randomly displaced supercells: 1 s on 4 vCPUs (AMD EPYC).", "r²SCAN+rVV10 single point, 56 runs: from 9 s (32 atoms, 12 k-points) to 39 s (40 atoms, 16 k-points) on 16 vCPUs, summing to 15 min.", "r²SCAN+rVV10 single point, 26 runs: from 15 s (24 atoms, 2×2×2 k-mesh) to 31 s (24 atoms, 12 k-points) on 4 vCPUs (AMD EPYC), summing to 11 min.", "r²SCAN DFPT permittivity and Born charges with their ground state (8 atoms, 5×5×5 k-mesh, further k-points of its own for the field's response): 28 s on 4 vCPUs (AMD EPYC).", "phono3py and FourPhonon, phonon Boltzmann transport with three-phonon scattering and randomly sampled four-phonon processes, after a fit of force constants to given forces (8 atoms, 1,331 three-phonon q-points): 68 s on 16 vCPUs (AMD EPYC).", "Together these used 5.0 vCPU-hours."]}}